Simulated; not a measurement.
{"formula": "EuMg2Sb2", "space_group": "P-3m1", "property": "relaxed structure and ground state", "method": {"name": "revPBE", "program": "dft", "in_general": "The crystal is relaxed with density functional theory in a plane-wave PAW code, using revPBE, a GGA functional, with spin. DFT starts from a learned potential's guess (PET-MAD or PET-OMat) where that lies near the starting structure, and from the starting structure too where the guess goes far. A few collinear magnetic orders are tried wherever a moment survives, and the relaxation keeps the starting symmetry unless such an order lowers it. All this is at 0 K, for perfectly ordered crystals, without zero-point energy, spin–orbit coupling, a Hubbard U or long-range dispersion forces."}, "notes": ["Eu's 4f electrons are in the valence. Functionals often place such levels poorly, and we haven't tested revPBE on them."], "caution": "Some of these results are doubtful; see the notes after them.", "structure": {"cell": {"a": 4.764, "c": 7.773}, "sites": [["Eu", "1a", 0, 0, 0], ["Mg", "2d", "1/3", "2/3", 0.3698], ["Sb", "2d", "1/3", "2/3", 0.7489]], "relaxed_in": "revPBE", "starting_structure": "a measured one from the Crystallography Open Database", "before_relaxation": {"space_group": "P-3m1", "cell": {"a": 4.695, "c": 7.724}, "sites": [["Eu", "1a", 0, 0, 0], ["Mg", "2d", "1/3", "2/3", 0.3692], ["Sb", "2d", "1/3", "2/3", 0.7471]]}}, "values": {"volume_Å3_per_atom": 30.55, "density_g_per_cm3": 4.83, "formation_energy_eV_per_atom": -0.745, "band_gap_eV": 0.0, "magnetic_order": "ferromagnetic", "net_spin_moment_μB_per_formula_unit": 7.0, "largest_atomic_spin_moment_μB": 6.89}, "measured": ["Measured at an unlisted temperature: a = 4.695 Å and c = 7.724 Å (Zeitschrift für Naturforschung B 57, 1270, 2002; COD 7222675). The relaxed volume is 3.6% larger. In the measured cell, the relaxed fractional coordinates put every atom within 0.02 Å of its measured place."], "notes_on_the_results": {"notes": ["Relaxed EuMg₂Sb₂: space group P-3m1, 5 atoms in the primitive cell, 30.55 Å³ per atom, 4.83 g/cm³", "Neighbours: Eu has 6 Sb at 3.37 Å and 6 Mg at 3.98 Å. Mg has 4 Sb (3 at 2.90 and 1 at 2.95 Å), 3 Mg at 3.42 Å and 3 Eu at 3.98 Å. Sb has 4 Mg (3 at 2.90 and 1 at 2.95 Å) and 3 Eu at 3.37 Å.", "Formation energy: −0.745 eV per atom, from bcc Eu (space group Im-3m, antiferromagnetic in revPBE), hcp Mg (space group P6_3/mmc) and rhombohedral Sb (space group R-3m).", "Magnetism: undecided, since the lowest states are too close to rank with confidence. One has opposed spins and no net moment, and the results here are for another, which is ferromagnetic, with a net moment of 7.00 μB per formula unit (μ₀M = 0.534 T). The moments within atomic spheres, whose radii are about 0.4 of each atom's shortest bond and so grow with it, are Eu 6.89 μB.", "This is the lowest state found from five collinear starts. On the structure relaxed from parallel spins, rougher runs with fewer k-points give the states these energies in meV per Eu, by the share of Eu–Eu pairs that are opposed: parallel, 0; none at 4.76 Å and all at 7.77 Å, +1.0; 2/3 at 4.76 Å and half at 7.77 Å, +8.1; 2/3 at 4.76 Å and none at 7.77 Å, +8.3. With the full k-points, and relaxed only where that promised a gain, the best other state lies 0.5 meV per Eu higher. The list leaves out further states, from +8.7 up.", "Band gap (revPBE): none, as the valence and conduction bands overlap, by at least 0.10 eV. The density of states at the Fermi level, averaged over about 0.1 eV, is 0.11 per eV per atom. Its spin polarisation is 100%, in favour of the majority spin. It is a half-metal: the minority spin has a gap of 0.99 eV, with the Fermi level 0.81 eV above the gap's lower edge."]}, "run_times": {"this_calculation": ["revPBE single point, 9 runs (spin-polarised): from 4 s (5 atoms, 75 k-points) to 12 s (10 atoms, 144 k-points, light settings) on 4 vCPUs (AMD EPYC), summing to 74 s.", "revPBE single point, 2 runs (spin-polarised): 17 s (20 atoms, 128 k-points, light settings) and 17 s (10 atoms, 432 k-points) on 16 vCPUs.", "revPBE relaxation (5 atoms, 288 k-points, spin-polarised, 5 steps): 10 s on 4 vCPUs (AMD EPYC).", "revPBE single point with band energies, 2 runs (5 atoms, 864 k-points, spin-polarised): 10 s (bands at 584 k-points) and 14 s (bands at 190 k-points) on 16 vCPUs.", "revPBE single point with band energies, 4 runs (5 atoms, 864 k-points, spin-polarised): from 10 s to 11 s (both of those: bands at 15 k-points) on 4 vCPUs (AMD EPYC), summing to 42 s.", "Together these used 24 vCPU-minutes."]}}